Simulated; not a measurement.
{"series": "Loss of py from B(py)Z3 as a neutral molecule, in the gas", "what_changes": "the ligand Z, which stays", "about": "These values are gathered from the members' own records, and the series may have further members that aren't given here. A pair of members is compared in the methods that have both. The methods disagree on it if two put it in opposite orders, each by more than any stated margin, and it's otherwise too close to tell if one is within that margin. Signs are counted likewise. A percentage is null where the mean size is within the margin. Agreement between methods doesn't show that they're right.", "quantities": [{"quantity": "the reaction's enthalpy at 298 K, in kJ/mol", "methods_and_checks": ["Single points, in Gaussian bases, on PBE0-D3(BJ) structures, with shared vibrational and spin–orbit terms. CCSD(T) is in a triple-zeta basis, with MP2's correction to quadruple zeta. A member may never have been made. The check that follows covers only the members that are marked as within it. On 25 measured binding enthalpies of neutral ligands (mostly CO on transition metals, and amines and ethers on group 13), ωB97M-V is off by a mean of 13 kJ/mol (12%), and misses the marks that were set beforehand."], "members": [{"member": "BH3(py) (Z = H)", "note": "It's within the check.", "ωB97M-V": 136.6, "PBE0-D3(BJ)": 152.2, "r²SCAN-D4": 150.8, "ωB97M(2)": 138.4, "CCSD(T)": 134.0}, {"member": "BF3(py) (Z = F)", "note": "It's within the check.", "ωB97M-V": 100.4, "PBE0-D3(BJ)": 101.9, "r²SCAN-D4": 103.8, "ωB97M(2)": 100.0, "CCSD(T)": 98.1}, {"member": "BCl3(py) (Z = Cl)", "note": "It's within the check.", "ωB97M-V": 111.8, "PBE0-D3(BJ)": 115.4, "r²SCAN-D4": 108.7, "ωB97M(2)": 114.4, "CCSD(T)": 113.3}, {"member": "BBr3(py) (Z = Br)", "note": "It's within the check.", "ωB97M-V": 122.2, "PBE0-D3(BJ)": 125.9, "r²SCAN-D4": 116.7, "ωB97M(2)": 126.3, "CCSD(T)": 125.6}], "agreement": {"margin": 4.0, "all methods": {"on_each_member's_sign": {"agree": 4, "disagree": 0}, "on_each_pair's_order": {"agree": 6, "disagree": 0}}, "PBE0-D3(BJ) against ωB97M-V": {"on_each_member's_sign": {"agree": 4, "disagree": 0}, "on_each_pair's_order": {"agree": 6, "disagree": 0}, "mean_difference": 6.1, "mean_absolute_difference_as_percent_of_the_mean_size": 5.2, "mean_absolute_difference_in_changes_between_members_as_percent_of_their_mean_size": 35.6}, "r²SCAN-D4 against ωB97M-V": {"on_each_member's_sign": {"agree": 4, "disagree": 0}, "on_each_pair's_order": {"agree": 6, "disagree": 0}, "mean_difference": 2.25, "mean_absolute_difference_as_percent_of_the_mean_size": 5.6, "mean_absolute_difference_in_changes_between_members_as_percent_of_their_mean_size": 55.1}, "ωB97M(2) against ωB97M-V": {"on_each_member's_sign": {"agree": 4, "disagree": 0}, "on_each_pair's_order": {"agree": 6, "disagree": 0}, "mean_difference": 2.03, "mean_absolute_difference_as_percent_of_the_mean_size": 1.9, "mean_absolute_difference_in_changes_between_members_as_percent_of_their_mean_size": 12.0}, "CCSD(T) against ωB97M-V": {"on_each_member's_sign": {"agree": 4, "disagree": 0}, "on_each_pair's_order": {"agree": 6, "disagree": 0}, "mean_difference": 0.0, "mean_absolute_difference_as_percent_of_the_mean_size": 2.1, "mean_absolute_difference_in_changes_between_members_as_percent_of_their_mean_size": 18.3}}}, {"quantity": "the length of the bond that breaks, in Å", "methods_and_checks": ["Relaxed in PBE0-D3(BJ), in the DFT code. On 33 measured gas-phase bond lengths, PBE0-D3(BJ) is off by a mean of 0.009 Å (0.5%), and passes the marks that were set beforehand."], "members": [{"member": "BH3(py) (Z = H)", "PBE0-D3(BJ)": 1.596}, {"member": "BF3(py) (Z = F)", "PBE0-D3(BJ)": 1.656}, {"member": "BCl3(py) (Z = Cl)", "PBE0-D3(BJ)": 1.615}, {"member": "BBr3(py) (Z = Br)", "PBE0-D3(BJ)": 1.601}]}]}